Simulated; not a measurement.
{"formula": "HfSe2", "space_group": "P-3m1", "property": "point defect", "of": {"defect": "Br on Se's site"}, "method": {"name": "r²SCAN+rVV10 supercell at one k-point, searched from several starting structures in PBEsol, corrected for its size, and set against HSE06's band edges, with the energies of the states that are stable or nearly so from a larger supercell of 108 atoms", "program": "VASP 6.6.1, with our DFT code for the band edges and the permittivity, and pydefect 0.10.1 for the correction", "known_error": "Twenty donors' levels were 0.15 eV from measured ones on average, but the seven deeper than 0.1 eV were 0.4 off and the worst 1.4; formation energies were 0.5 eV off for Schottky and Frenkel pairs, nearly all in halides, and a like calculation of neutral oxygen vacancies was 0.8 eV off; those tests had no larger supercell."}, "notes": ["Charges from +1 to −1 were calculated, in a supercell of 54 atoms whose images lie 11.3 Å apart. There, at one mean-value k-point, away from Γ, VASP relaxed eight defect structures with PBEsol, and then, with r²SCAN+rVV10, the best at each charge that the defect held. A relaxation stops, often at its first step in the second functional, once it is predicted to gain under 4 meV more in the first or 8 meV in the second, and that gain is counted. One that runs out of steps may have up to 50 meV left. The size correction (after Kumagai and Oba) uses a static permittivity of 6 to 44 by axis.", "A DX centre isn't ruled out, since the search has missed that deep state of charge −1 in other such donors. Only the nearest neighbours are listed, so longer bonds may be left out.", "The remaining notes are on the crystal's structure and ground state.", "With spin–orbit coupling a gap in r²SCAN+rVV10 is usually too narrow, so it needn't be nearer the real one than the gap without."], "caution": "The crystal's structure or ground state is in some doubt; see the notes after the results.", "values": {"host_band_gap_eV": 1.16, "stable_charges": [1, 0], "transition_levels": [{"charges": "+1/0", "above_valence_band_eV": 1.14, "below_conduction_band_eV": 0.01, "kind": "shallow donor"}], "formation_energy_with_fermi_level_at_valence_band_top_eV": {"+1": -0.94, "0": 0.2}, "formation_energy_with_fermi_level_in_mid_gap_eV": -0.37, "growth_for_these_energies": {"favours_the_defect": "most", "chemical_potentials_from_elements_at_0_K_eV": {"Br": -1.75, "Se": -1.89}, "in_equilibrium_with": ["solid HfBr₄ (structure by analogy)", "solid HfSe (structure by analogy)"]}}, "structure": {"cell": {"a": 3.752, "c": 6.207}, "sites": [["Hf", "1a", 0, 0, 0], ["Se", "2d", "1/3", "2/3", 0.2511]], "relaxed_in": "r²SCAN+rVV10", "starting_structure": "a calculated one from the Materials Project"}, "ground_state": {"method": "r²SCAN+rVV10", "program": "our DFT code", "energy_above_hull_meV_per_atom": 0, "magnetic_order": "none"}, "notes_on_the_results": {"notes": ["Aligned by the mean electrostatic potential, HSE06's valence-band top lies 0.17 eV below r²SCAN+rVV10's, and its conduction-band bottom 0.18 eV above r²SCAN+rVV10's, whose gap is 0.81 eV with the supercell's settings. These values leave out spin–orbit coupling, which narrows the ground state's gap by 0.18 eV. Unless it is said below, a deep level stays put while those edges move, so its depth changes by that edge's shift.", "With r²SCAN+rVV10, VASP also relaxed the states that are stable or nearly so in a larger supercell, of 108 atoms whose images lie 14.4 Å apart, and corrected them likewise. That changed their energies by −0.06 eV at +1. The results include those changes, while the structures and any other state's energy are the first cell's. Counting from the valence-band top, the first cell alone gave (+1/0) shallow, about 0.013 eV from the conduction-band bottom by a hydrogen-like model.", "The level (+1/0) is shallow: no deeper state of its electron was found by a search that began in PBEsol, and a hydrogen-like model with a calculated band mass of 0.5 free-electron masses binds it by roughly 0.013 eV.", "At a charge of +1, it has 3 Hf at 2.81 to 2.84 Å, where Se had 3 Hf at 2.67 Å.", "Br₂ is taken as no richer than at 1000 K and 1 bar, and all else is at 0 K. With the Fermi level less than 0.94 eV above the valence-band top its energy is below zero, so it would form until it had pushed the Fermi level back.", "The remaining notes are on the crystal's structure and ground state.", "At its size, the gap in r²SCAN+rVV10 is typically 20 to 40% too narrow, by our tests, and can be under half the real one."]}, "run_times": {"this_property": ["Our DFT code, r²SCAN single point, 2 runs (3 atoms): 5 s (144 k-points) and 8 s (600 k-points) on 4 vCPUs (AMD EPYC).", "Our DFT code, r²SCAN single point with band energies, 4 runs (3 atoms): from 5 s (320 k-points, bands at 15 k-points) to 7 s (320 k-points, bands at 207 k-points) on 4 vCPUs (AMD EPYC), summing to 23 s.", "Our DFT code, HSE06 single point with band energies (3 atoms, 243 k-points, bands at 4 k-points): 40 s on 16 vCPUs (AMD EPYC).", "Our DFT code, r²SCAN DFPT Γ-point phonons, permittivity and Born charges with their ground state (3 atoms, 243 k-points, 1,125-point k-mesh for the density and further k-points of its own for the field's response): 58 s on 4 vCPUs (AMD EPYC).", "pydefect, finite-size charge corrections, 8 runs: 2 to 3 s each on 4 vCPUs, summing to 21 s.", "Its runs, timed or not, include those on the perfect crystal, and any on an element, but not those behind its hull of competing phases."]}}